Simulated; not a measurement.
{"formula": "K5Eu2Si4O13F", "space_group": "P2_1/m", "property": "Bader charges", "method": {"name": "r²SCAN, with Bader's analysis of the density", "program": "our DFT code", "known_error": "In our tests on over 100 crystals, our DFT code's and VASP's mean charges of an element differed by 0.01 e in the median, and by about 0.3 e at most, in perchlorates, where our DFT code's match a calculation with all the electrons."}, "notes": ["Sites are numbered by element in the order of the structure's list, and are given only where an element's atoms differ by 0.05 e or more.", "A Bader charge is not an oxidation state: in a salt it's usually smaller, and in an alloy it also counts how the atoms share the space.", "Our own script averages the atoms' charges, and gives any maximum of the density on a bond between two like atoms of a non-metal or metalloid to those atoms.", "The remaining notes are on the crystal's structure and ground state.", "r²SCAN puts Eu's filled 4f levels too high, which narrows the gap of a compound of divalent Eu or closes it, and its volume can be 5% too small. It also binds trivalent Eu too weakly, by about 0.6 eV for each Eu atom beyond its usual error, in our test against measurement.", "Beside the open 4f shell of trivalent Ce, Eu or Yb, the gap in r²SCAN usually opens at the 4f levels, and was 4 to 8 times too narrow in our tests on five oxides.", "r²SCAN can choose the wrong magnetic order, or give one to a crystal that really has none."], "caution": "The crystal's structure or ground state is in some doubt; see the notes after the results.", "structure": {"cell": {"a": 7.163, "b": 5.852, "c": 18.203, "beta": 92.39}, "sites": [["K", "2e", 0.0239, 0.25, 0.25], ["K", "2e", 0.2908, 0.25, 0.683], ["K", "2e", 0.299, 0.25, 0.494], ["K", "2e", 0.6293, 0.25, 0.8037], ["K", "2e", 0.768, 0.25, 0.0103], ["Eu", "2e", 0.0963, 0.25, 0.869], ["Eu", "2e", 0.8278, 0.25, 0.6091], ["Si", "2e", 0.2152, 0.25, 0.0772], ["Si", "2e", 0.4647, 0.25, 0.3257], ["Si", "2e", 0.5817, 0.25, 0.1693], ["Si", "2e", 0.8336, 0.25, 0.416], ["O", "2e", 0.1844, 0.25, 0.9883], ["O", "2e", 0.4299, 0.25, 0.2351], ["O", "2e", 0.4472, 0.25, 0.0933], ["O", "2e", 0.6922, 0.25, 0.3399], ["O", "2e", 0.7128, 0.25, 0.4894], ["O", "4f", 0.0461, 0.5187, 0.5921], ["O", "4f", 0.1295, 0.0202, 0.1126], ["O", "4f", 0.2959, 0.5198, 0.8265], ["O", "4f", 0.3791, 0.0173, 0.3557], ["F", "2e", 0.9572, 0.25, 0.7411]], "relaxed_in": "r²SCAN", "starting_structure": "a measured one from the Crystallography Open Database"}, "values": {"mean_charges_e": {"K": 0.86, "Eu": 2.17, "Si": 3.31, "O": -1.62, "F": -0.85}, "charges_of_unlike_sites_e": {"O1": -1.59, "O2": -1.7, "O3": -1.7, "O4": -1.7, "O5": -1.6, "O6": -1.59, "O7": -1.59, "O8": -1.6, "O9": -1.6}, "mean_basin_volumes_Å3": {"K": 19.2, "Eu": 15.3, "Si": 2.8, "O": 17.3, "F": 15.5}}, "ground_state": {"method": "r²SCAN", "program": "our DFT code", "energy_above_hull_meV_per_atom": 0, "magnetic_order": "ferromagnetic", "kind_of_order_is_decided_in_this_method": false}, "notes_on_the_results": {"notes": ["The remaining notes are on the crystal's structure and ground state.", "Its Eu has a moment of about 6 μB, which marks it as trivalent, or nearly so. The real trivalent ion has no moment in its ground state, since its orbital moment, which is left out here, cancels its spin. r²SCAN also puts its one empty majority-spin 4f level at or just above the Fermi level, which closes any real gap or makes it far too narrow.", "The magnetic order is undecided, since the lowest states are too close to rank with confidence."]}, "run_times": {"this_property": ["Our DFT code, r²SCAN single point with Bader charges (50 atoms, 60 k-points, spin-polarised): 5.9 min on 16 vCPUs (AMD EPYC)."]}}